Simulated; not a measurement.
{"formula": "PbCdGe2Cl8", "space_group": "P-1", "property": "orbital make-up of the electronic states", "method": {"name": "r²SCAN+rVV10, with Löwdin's projections of the states", "program": "our DFT code", "known_error": "In our tests on 61 crystals, our DFT code and VASP agreed within 0.05 eV on a centre and 1 point on a share nine times in ten, but another choice of orbitals often changes a share by 10 to 60% of itself, and typically moves a centre by 0.1 eV, or by 0.3 for an early metal's d and 0.7 for a metal's p."}, "notes": ["Our DFT code projects the states on free atoms' orbitals, made orthogonal by Löwdin's method, and our own script averages over energy, so counts and shares are approximate.", "A shell's centre is the mean energy of the middle 80% of its filled states, over all its element's atoms, and its marks are the means around their 10% and 90% points. Its count includes its share of the bonds, so a formally empty shell has one too.", "In our tests against measurement (in arXiv:1505.05245 and arXiv:2007.11150), r²SCAN put the d states of Zn and Cd 1.6 to 3.2 eV too high.", "Energies are from the valence-band top, and states are counted down to −17 eV. A shell may have gaps between its marks, so its centre is a mean and needn't be a level. Weight in a distant band can pull a mark far out, and the centre too.", "The shares of the highest filled and the lowest empty state are means over any states that are degenerate with them. Those within 0.3 eV can differ, since a flatter band nearby can outweigh that state.", "These states are calculated without spin–orbit coupling, which would split Pb 6p.", "The remaining notes are on the crystal's structure and ground state.", "Without spin–orbit coupling, the gap in r²SCAN+rVV10 of a halide of Tl or Pb is typically about 10% too narrow.", "With spin–orbit coupling a gap in r²SCAN+rVV10 is usually too narrow, so it needn't be nearer the real one than the gap without."], "caution": "Some of these results are doubtful; see the notes after them.", "values": {"filled_shells": {"Pb 6s": {"electrons_per_atom": 2.0, "centre_eV": -6.31, "lower_mark_eV": -8.3, "upper_mark_eV": -0.8}, "Pb 6p": {"electrons_per_atom": 1.2, "centre_eV": null, "lower_mark_eV": null, "upper_mark_eV": -1.9}, "Cd 4d": {"electrons_per_atom": 10.0, "centre_eV": -7.44, "lower_mark_eV": -7.8, "upper_mark_eV": -6.9}, "Ge 4s": {"electrons_per_atom": 1.9, "centre_eV": -5.34, "lower_mark_eV": -10.3, "upper_mark_eV": -0.3}, "Ge 4p": {"electrons_per_atom": 1.5, "centre_eV": null, "lower_mark_eV": null, "upper_mark_eV": -1.0}, "Cl 3p": {"electrons_per_atom": 5.5, "centre_eV": -2.31, "lower_mark_eV": -4.5, "upper_mark_eV": -1.0}}, "shares_within_0.3_eV_of_the_valence_band_top_percent": {"Cl 3p": 63, "Ge 4s": 23, "Ge 4p": 8, "Pb 6s": 3, "Cd 4d": 1, "Pb 6p": 1, "the rest": 2}, "shares_within_0.3_eV_of_the_conduction_band_bottom_percent": {"Ge 4p": 35, "Cl 3p": 12, "Pb 6p": 11, "the rest": 41}, "shares_of_the_highest_filled_state_percent": {"Cl 3p": 65, "Ge 4s": 22, "Ge 4p": 7, "Pb 6s": 5, "the rest": 1}, "shares_of_the_lowest_empty_state_percent": {"Ge 4p": 39, "Pb 6p": 10, "Cl 3p": 10, "the rest": 40}}, "structure": {"cell": {"a": 5.946, "b": 6.667, "c": 8.336, "alpha": 89.13, "beta": 90.58, "gamma": 88.18}, "sites": [["Pb", "1a", 0, 0, 0], ["Cd", "1b", 0, 0, 0.5], ["Ge", "2i", 0.4841, 0.4537, 0.2616], ["Cl", "2i", 0.2122, 0.8163, 0.278], ["Cl", "2i", 0.2425, 0.3313, 0.4598], ["Cl", "2i", 0.287, 0.8794, 0.7356], ["Cl", "2i", 0.2615, 0.3544, 0.0403]], "relaxed_in": "r²SCAN+rVV10", "starting_structure": "a calculated one from the Alexandria database"}, "ground_state": {"method": "r²SCAN+rVV10", "program": "our DFT code", "energy_above_hull_meV_per_atom": 57, "magnetic_order": "none"}, "notes_on_the_results": {"notes": ["Part of Pb 6p lies far down, among the s bands, which pull its lower mark down to −14.8 eV, and can pull its centre too, which comes out at −4.82 eV, so neither is given as a value.", "Part of Ge 4p lies far down, among the s bands, which pull its lower mark down to −14.8 eV, and can pull its centre too, which comes out at −4.75 eV, so neither is given as a value.", "The rest of the states lies in shells that aren't named, such as most elements' outer s, or in no orbital, as between the atoms. At the conduction-band bottom it is so large that the named shells are a poor description. Most metals' empty p shells aren't projected on, so their neighbours' counts and shares take in part of that weight."]}, "run_times": {"this_property": ["Our DFT code, r²SCAN+rVV10 single point with density of states (12 atoms, 60 k-points, 630-point k-mesh for the density of states): 73 s on 16 vCPUs (Intel Xeon)."]}}